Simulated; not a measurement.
{"formula": "Ba6Bi2Te3O18", "space_group": "Immm", "property": "infrared spectrum", "method": {"name": "r²SCAN, from the harmonic vibrations at Γ and the Born charges", "program": "dft", "known_error": "In our tests of r²SCAN on 200 measured infrared and Raman lines of 41 crystals, half of the frequencies were within 1.6% and nine in ten within 7%, soft ones worst, but no intensity was compared with a measurement."}, "notes": ["By symmetry, the optical modes are 14Ag + 7B1g + 10B2g + 11B3g, seen in Raman spectra alone; 14B1u + 11B2u + 12B3u, seen in infrared spectra alone; and 5Au, seen in neither.", "Only a few kinds of bond are examined in naming a mode's motion, so it may also stretch others.", "The lines are at their harmonic, transverse frequencies, and a negative one is imaginary. Stability away from Γ wasn't calculated. Intensities are areas, averaged over directions and for a mole of the formula as it's written. A relative one has the largest as 100, and is null where symmetry forbids the line. Brackets give the direction of the field that is absorbed. Only the main shares of the kinetic energy are given.", "The values leave out spin–orbit coupling.", "The remaining notes are on the crystal's structure and ground state.", "With spin–orbit coupling a gap in r²SCAN is usually too narrow, so it needn't be nearer the real one than the gap without."], "caution": "Some of these results are doubtful; see the notes after them.", "values": {"infrared_active_lines": 37, "strongest_line_cm-1": null, "as_calculated_for_the_unstable_structure": {"strongest_line_cm-1": 342, "its_intensity_km_per_mol": 2953, "total_intensity_km_per_mol": 27766, "highest_polar_longitudinal_frequency_cm-1": 718, "lines": [{"frequency_cm-1": -70, "symmetry": "B2g", "relative_intensity": null, "raman_active": true, "kinetic_energy": "O 99%", "motion": "turns TeO₆ groups"}, {"frequency_cm-1": -69, "symmetry": "B3g", "relative_intensity": null, "raman_active": true, "kinetic_energy": "O 98%", "motion": "turns TeO₆ groups"}, {"frequency_cm-1": -68, "symmetry": "B1g", "relative_intensity": null, "raman_active": true, "kinetic_energy": "O 100%", "motion": "turns TeO₆ groups"}, {"frequency_cm-1": 45, "symmetry": "B3g", "relative_intensity": null, "raman_active": true, "kinetic_energy": "Ba 79%"}, {"frequency_cm-1": 53, "symmetry": "B1g", "relative_intensity": null, "raman_active": true, "kinetic_energy": "Ba 98%"}, {"frequency_cm-1": 58, "symmetry": "B3u (∥ a)", "relative_intensity": 8, "raman_active": false, "kinetic_energy": "O 66%, Ba 24%", "motion": "turns TeO₆ groups"}, {"frequency_cm-1": 62, "symmetry": "B2g", "relative_intensity": null, "raman_active": true, "kinetic_energy": "O 44%, Ba 31%, Bi 24%"}, {"frequency_cm-1": 63, "symmetry": "B2u (∥ b)", "relative_intensity": 0, "raman_active": false, "kinetic_energy": "Ba 99%"}, {"frequency_cm-1": 71, "symmetry": "B2u (∥ b)", "relative_intensity": 3, "raman_active": false, "kinetic_energy": "Ba 76%"}, {"frequency_cm-1": 71, "symmetry": "Ag", "relative_intensity": null, "raman_active": true, "kinetic_energy": "Ba 67%, Bi 25%"}, {"frequency_cm-1": 72, "symmetry": "B3u (∥ a)", "relative_intensity": 2, "raman_active": false, "kinetic_energy": "Ba 66%, O 27%"}, {"frequency_cm-1": 77, "symmetry": "B1g", "relative_intensity": null, "raman_active": true, "kinetic_energy": "O 98%", "motion": "turns TeO₆ groups"}, {"frequency_cm-1": 77, "symmetry": "B3g", "relative_intensity": null, "raman_active": true, "kinetic_energy": "Ba 82%"}, {"frequency_cm-1": 80, "symmetry": "B2g", "relative_intensity": null, "raman_active": true, "kinetic_energy": "O 49%, Ba 38%"}, {"frequency_cm-1": 89, "symmetry": "B1u (∥ c)", "relative_intensity": 4, "raman_active": false, "kinetic_energy": "Ba 65%, Bi 22%"}, {"frequency_cm-1": 91, "symmetry": "Au", "relative_intensity": null, "raman_active": false, "kinetic_energy": "Ba 92%"}, {"frequency_cm-1": 92, "symmetry": "B2u (∥ b)", "relative_intensity": 12, "raman_active": false, "kinetic_energy": "Ba 54%, O 37%"}, {"frequency_cm-1": 93, "symmetry": "Ag", "relative_intensity": null, "raman_active": true, "kinetic_energy": "Ba 76%, Bi 21%"}, {"frequency_cm-1": 94, "symmetry": "B3g", "relative_intensity": null, "raman_active": true, "kinetic_energy": "Ba 85%"}, {"frequency_cm-1": 100, "symmetry": "B1g", "relative_intensity": null, "raman_active": true, "kinetic_energy": "Ba 98%"}, {"frequency_cm-1": 101, "symmetry": "Ag", "relative_intensity": null, "raman_active": true, "kinetic_energy": "Ba 95%"}, {"frequency_cm-1": 101, "symmetry": "B3g", "relative_intensity": null, "raman_active": true, "kinetic_energy": "Bi 67%, Ba 22%"}, {"frequency_cm-1": 104, "symmetry": "B1u (∥ c)", "relative_intensity": 0, "raman_active": false, "kinetic_energy": "Ba 88%"}, {"frequency_cm-1": 106, "symmetry": "B3u (∥ a)", "relative_intensity": 18, "raman_active": false, "kinetic_energy": "Ba 41%, Te 30%, O 29%"}, {"frequency_cm-1": 113, "symmetry": "B2u (∥ b)", "relative_intensity": 8, "raman_active": false, "kinetic_energy": "Te 38%, Bi 34%, O 23%", "motion": "shifts TeO₆ groups"}, {"frequency_cm-1": 114, "symmetry": "B2g", "relative_intensity": null, "raman_active": true, "kinetic_energy": "Bi 49%, O 29%, Te 22%"}, {"frequency_cm-1": 115, "symmetry": "B1u (∥ c)", "relative_intensity": 43, "raman_active": false, "kinetic_energy": "Ba 61%, O 23%"}, {"frequency_cm-1": 122, "symmetry": "B3g", "relative_intensity": null, "raman_active": true, "kinetic_energy": "O 55%, Te 23%, Ba 19%"}, {"frequency_cm-1": 124, "symmetry": "Au", "relative_intensity": null, "raman_active": false, "kinetic_energy": "O 92%", "motion": "turns TeO₆ groups"}, {"frequency_cm-1": 129, "symmetry": "B2u (∥ b)", "relative_intensity": 12, "raman_active": false, "kinetic_energy": "O 70%, Ba 19%", "motion": "turns TeO₆ groups"}, {"frequency_cm-1": 132, "symmetry": "B3u (∥ a)", "relative_intensity": 41, "raman_active": false, "kinetic_energy": "Bi 61%, O 25%"}, {"frequency_cm-1": 132, "symmetry": "Ag", "relative_intensity": null, "raman_active": true, "kinetic_energy": "Te 53%, O 35%", "motion": "shifts TeO₆ groups"}, {"frequency_cm-1": 137, "symmetry": "B2u (∥ b)", "relative_intensity": 57, "raman_active": false, "kinetic_energy": "O 44%, Bi 30%, Te 23%", "motion": "shifts TeO₆ groups"}, {"frequency_cm-1": 139, "symmetry": "B2g", "relative_intensity": null, "raman_active": true, "kinetic_energy": "O 32%, Ba 29%, Bi 24%"}, {"frequency_cm-1": 139, "symmetry": "B3u (∥ a)", "relative_intensity": 26, "raman_active": false, "kinetic_energy": "O 47%, Te 36%", "motion": "shifts TeO₆ groups"}, {"frequency_cm-1": 148, "symmetry": "B1u (∥ c)", "relative_intensity": 18, "raman_active": false, "kinetic_energy": "Bi 44%, Ba 32%"}, {"frequency_cm-1": 150, "symmetry": "Ag", "relative_intensity": null, "raman_active": true, "kinetic_energy": "Bi 49%, Ba 45%"}, {"frequency_cm-1": 158, "symmetry": "B3g", "relative_intensity": null, "raman_active": true, "kinetic_energy": "O 60%, Te 19%"}, {"frequency_cm-1": 172, "symmetry": "B1u (∥ c)", "relative_intensity": 16, "raman_active": false, "kinetic_energy": "Te 45%, O 42%", "motion": "shifts TeO₆ groups"}, {"frequency_cm-1": 218, "symmetry": "B3u (∥ a)", "relative_intensity": 0, "raman_active": false, "kinetic_energy": "O 98%", "motion": "bends TeO₆ groups"}, {"frequency_cm-1": 230, "symmetry": "B1u (∥ c)", "relative_intensity": 0, "raman_active": false, "kinetic_energy": "O 97%", "motion": "bends TeO₆ groups"}, {"frequency_cm-1": 233, "symmetry": "Au", "relative_intensity": null, "raman_active": false, "kinetic_energy": "O 100%", "motion": "bends TeO₆ groups"}, {"frequency_cm-1": 242, "symmetry": "Au", "relative_intensity": null, "raman_active": false, "kinetic_energy": "O 100%", "motion": "bends TeO₆ groups"}, {"frequency_cm-1": 248, "symmetry": "B3u (∥ a)", "relative_intensity": 0, "raman_active": false, "kinetic_energy": "O 98%", "motion": "bends TeO₆ groups"}, {"frequency_cm-1": 250, "symmetry": "Ag", "relative_intensity": null, "raman_active": true, "kinetic_energy": "O 95%", "motion": "bends TeO₆ groups"}, {"frequency_cm-1": 255, "symmetry": "B2g", "relative_intensity": null, "raman_active": true, "kinetic_energy": "O 98%", "motion": "bends TeO₆ groups"}, {"frequency_cm-1": 262, "symmetry": "B1g", "relative_intensity": null, "raman_active": true, "kinetic_energy": "O 99%", "motion": "bends TeO₆ groups"}, {"frequency_cm-1": 265, "symmetry": "B1u (∥ c)", "relative_intensity": 0, "raman_active": false, "kinetic_energy": "O 92%", "motion": "bends TeO₆ groups"}, {"frequency_cm-1": 328, "symmetry": "B2u (∥ b)", "relative_intensity": 36, "raman_active": false, "kinetic_energy": "O 64%, Te 34%", "motion": "bends TeO₆ groups"}, {"frequency_cm-1": 342, "symmetry": "B3u (∥ a)", "relative_intensity": 100, "raman_active": false, "kinetic_energy": "O 49%, Te 48%", "motion": "bends TeO₆ groups"}, {"frequency_cm-1": 343, "symmetry": "Ag", "relative_intensity": null, "raman_active": true, "kinetic_energy": "O 89%", "motion": "bends TeO₆ groups"}, {"frequency_cm-1": 345, "symmetry": "B1u (∥ c)", "relative_intensity": 74, "raman_active": false, "kinetic_energy": "O 61%, Te 37%", "motion": "bends TeO₆ groups"}, {"frequency_cm-1": 348, "symmetry": "B2u (∥ b)", "relative_intensity": 48, "raman_active": false, "kinetic_energy": "O 73%, Te 26%", "motion": "bends TeO₆ groups"}, {"frequency_cm-1": 354, "symmetry": "B3u (∥ a)", "relative_intensity": 2, "raman_active": false, "kinetic_energy": "O 61%, Te 38%", "motion": "bends TeO₆ groups"}, {"frequency_cm-1": 355, "symmetry": "B2g", "relative_intensity": null, "raman_active": true, "kinetic_energy": "O 61%, Te 37%", "motion": "bends TeO₆ groups"}, {"frequency_cm-1": 362, "symmetry": "B3g", "relative_intensity": null, "raman_active": true, "kinetic_energy": "O 99%", "motion": "bends TeO₆ groups"}, {"frequency_cm-1": 362, "symmetry": "Ag", "relative_intensity": null, "raman_active": true, "kinetic_energy": "O 90%", "motion": "bends TeO₆ groups"}, {"frequency_cm-1": 363, "symmetry": "Au", "relative_intensity": null, "raman_active": false, "kinetic_energy": "O 100%", "motion": "bends TeO₆ groups"}, {"frequency_cm-1": 365, "symmetry": "B1g", "relative_intensity": null, "raman_active": true, "kinetic_energy": "O 100%", "motion": "bends TeO₆ groups"}, {"frequency_cm-1": 372, "symmetry": "B3g", "relative_intensity": null, "raman_active": true, "kinetic_energy": "O 71%, Te 26%", "motion": "bends TeO₆ groups"}, {"frequency_cm-1": 374, "symmetry": "B1g", "relative_intensity": null, "raman_active": true, "kinetic_energy": "O 100%", "motion": "bends TeO₆ groups"}, {"frequency_cm-1": 396, "symmetry": "B1u (∥ c)", "relative_intensity": 0, "raman_active": false, "kinetic_energy": "O 76%, Te 23%", "motion": "bends TeO₆ groups"}, {"frequency_cm-1": 416, "symmetry": "B2u (∥ b)", "relative_intensity": 35, "raman_active": false, "kinetic_energy": "O 82%, Te 17%", "motion": "bends TeO₆ groups"}, {"frequency_cm-1": 419, "symmetry": "B1u (∥ c)", "relative_intensity": 34, "raman_active": false, "kinetic_energy": "O 91%", "motion": "bends TeO₆ groups"}, {"frequency_cm-1": 421, "symmetry": "B3g", "relative_intensity": null, "raman_active": true, "kinetic_energy": "O 84%", "motion": "bends TeO₆ groups"}, {"frequency_cm-1": 439, "symmetry": "Ag", "relative_intensity": null, "raman_active": true, "kinetic_energy": "O 89%", "motion": "bends TeO₆ groups"}, {"frequency_cm-1": 487, "symmetry": "B2g", "relative_intensity": null, "raman_active": true, "kinetic_energy": "O 100%", "motion": "stretches Te–O antisymmetrically"}, {"frequency_cm-1": 524, "symmetry": "B3u (∥ a)", "relative_intensity": 96, "raman_active": false, "kinetic_energy": "O 98%", "motion": "stretches Te–O antisymmetrically"}, {"frequency_cm-1": 528, "symmetry": "B3g", "relative_intensity": null, "raman_active": true, "kinetic_energy": "O 97%", "motion": "stretches Te–O antisymmetrically"}, {"frequency_cm-1": 530, "symmetry": "B2u (∥ b)", "relative_intensity": 89, "raman_active": false, "kinetic_energy": "O 97%", "motion": "stretches Te–O antisymmetrically"}, {"frequency_cm-1": 544, "symmetry": "B1u (∥ c)", "relative_intensity": 77, "raman_active": false, "kinetic_energy": "O 98%", "motion": "stretches Te–O antisymmetrically"}, {"frequency_cm-1": 565, "symmetry": "Ag", "relative_intensity": null, "raman_active": true, "kinetic_energy": "O 99%", "motion": "stretches Te–O antisymmetrically"}, {"frequency_cm-1": 584, "symmetry": "B2g", "relative_intensity": null, "raman_active": true, "kinetic_energy": "O 100%", "motion": "stretches Te–O antisymmetrically"}, {"frequency_cm-1": 589, "symmetry": "Ag", "relative_intensity": null, "raman_active": true, "kinetic_energy": "O 98%", "motion": "stretches Te–O antisymmetrically"}, {"frequency_cm-1": 597, "symmetry": "B3u (∥ a)", "relative_intensity": 2, "raman_active": false, "kinetic_energy": "O 98%", "motion": "stretches Te–O antisymmetrically"}, {"frequency_cm-1": 633, "symmetry": "B2g", "relative_intensity": null, "raman_active": true, "kinetic_energy": "O 89%", "motion": "stretches Te–O antisymmetrically"}, {"frequency_cm-1": 633, "symmetry": "B1u (∥ c)", "relative_intensity": 32, "raman_active": false, "kinetic_energy": "O 92%", "motion": "stretches Te–O antisymmetrically"}, {"frequency_cm-1": 642, "symmetry": "B3u (∥ a)", "relative_intensity": 30, "raman_active": false, "kinetic_energy": "O 89%", "motion": "stretches Te–O antisymmetrically"}, {"frequency_cm-1": 683, "symmetry": "Ag", "relative_intensity": null, "raman_active": true, "kinetic_energy": "O 95%", "motion": "stretches Te–O"}, {"frequency_cm-1": 684, "symmetry": "B2u (∥ b)", "relative_intensity": 14, "raman_active": false, "kinetic_energy": "O 83%, Te 17%", "motion": "stretches Te–O antisymmetrically"}, {"frequency_cm-1": 690, "symmetry": "Ag", "relative_intensity": null, "raman_active": true, "kinetic_energy": "O 98%", "motion": "stretches Te–O symmetrically"}, {"frequency_cm-1": 692, "symmetry": "B1u (∥ c)", "relative_intensity": 0, "raman_active": false, "kinetic_energy": "O 99%", "motion": "stretches Te–O symmetrically"}, {"frequency_cm-1": 711, "symmetry": "Ag", "relative_intensity": null, "raman_active": true, "kinetic_energy": "O 98%", "motion": "stretches Te–O"}, {"frequency_cm-1": 716, "symmetry": "B1u (∥ c)", "relative_intensity": 0, "raman_active": false, "kinetic_energy": "O 95%", "motion": "stretches Te–O antisymmetrically"}]}}, "structure": {"cell": {"a": 6.003, "b": 8.519, "c": 18.053}, "sites": [["Ba", "4g", 0, 0.2776, 0], ["Ba", "8l", 0, 0.2329, 0.3467], ["Bi", "4i", 0, 0, 0.1664], ["Te", "2b", 0, 0.5, 0.5], ["Te", "4j", 0.5, 0, 0.3314], ["O", "4h", 0, 0.278, 0.5], ["O", "8l", 0, 0.2699, 0.1685], ["O", "8m", 0.2699, 0, 0.0771], ["O", "8m", 0.2713, 0, 0.2555], ["O", "8m", 0.275, 0, 0.4058]], "relaxed_in": "r²SCAN", "starting_structure": "a calculated one from the Materials Project"}, "ground_state": {"method": "r²SCAN", "program": "dft", "energy_above_hull_meV_per_atom": 0, "magnetic_order": "none"}, "notes_on_the_results": {"notes": ["The second strongest line, at 524 cm⁻¹, is 96% as strong as the strongest, so a small error could make them change places. No line or strength counts as a value, since the structure is unstable.", "The Born charges, as means over directions and each element's atoms, are 2.75 for Ba, 5.15 for Bi, 5.72 for Te and −2.44 for O. A line's dipole needn't follow from the mean Born charges, since their principal values run from 4.13 to 6.81 for Te and from −4.62 to −1.57 for O.", "An imaginary frequency means that in r²SCAN the crystal would distort along that vibration. Moving the atoms along the vibration at 70i cm⁻¹ would lower the space group to C2/m.", "The remaining notes are on the crystal's structure and ground state.", "Without spin–orbit coupling, a wide gap in r²SCAN of an oxide of Bi is typically within about 10% of the measured edge of absorption."]}, "run_times": {"this_property": ["r²SCAN DFPT Γ-point phonons, permittivity and Born charges with their ground state (29 atoms, 24 k-points, further k-points of its own for the field's response): 2.0 min on 16 vCPUs (Intel Xeon)."]}}